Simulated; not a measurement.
{"material": "amorphous B₆₉Ca₁₇Al₁₄ oxide", "family": "silicate glasses and oxynitrides", "design": {"base": "B", "second": "Ca", "second_percent": 17, "third": "Al", "third_percent": 14, "fourth": null, "fourth_percent": 0, "nitrogen": 0}, "nominal_atomic_percent": {"Al": 5.8, "B": 28.57, "Ca": 7.04, "O": 58.59}, "method": "One cell of this glass, which learned potentials quenched from the melt and DFT then relaxed. One cell's values scatter about the glass's. Springs kept the hot anions from pairing. So fast a quench leaves more disorder than a real glass has, and the composition may really crystallise or unmix. VASP then calculated the cells in r²SCAN+rVV10 at one k-point, without spin. A cell counts as relaxed if no force is over 0.15 eV/Å. A learned potential proposes how the ions follow a strain or a field, and directions in which it slides are pinned. That can leave one cell's modulus a fifth too high. The moduli are Voigt's averages, an upper bound. Neighbours are counted within 1.32 times the cation's usual distance to its three nearest anions, and their means are over the cations. The mean bond length averages each kind of bond's median. The formation energy is from the elements' crystals and molecules, whose runs had their own cutoff and k-meshes, with no correction. The electrons' responses are plain r²SCAN's. The spectrum is of independent electrons on a finer mesh, with the empty bands raised by HSE06's shift. Tauc's line is fitted where α is 30,000 to 200,000 per cm, and no gap is given where it ends well below the cells' lowest transitions. The index is at 633 nm, from ε∞ in a finite field, with that spectrum's dispersion.", "check_against_measurements": {"summary": "Against measurements on dense films and bulk glasses of oxides and oxynitrides, this method's mean error, and its root-mean-square error in a change, were: density 1% low and 5% (45 cases); Young's modulus 18% low and 21% (29 cases); index 1% high and 3% (34 cases); dielectric constant κ 3% low and 37% (76 cases); Tauc gap 13% low and 23% (31 cases, and 1 with no value). Over amorphous materials of all sorts, they were 1% high and 2% for 50 bond lengths, and 1% high and 13% for 53 coordination numbers. No formation energy or thermal conductivity was compared.", "properties": {"density": {"bar": "met", "least_change_taken_as_resolved": "12%"}, "Young's modulus": {"bar": "missed, with an error in a change of 21% (23% among films), against a bar of 11% and 64% for predicting no change", "least_change_taken_as_resolved": "26%"}, "refractive index": {"bar": "missed, with an error in a change of 4.1% among films, against a bar of 3.5% and 19% for predicting no change", "least_change_taken_as_resolved": "7%"}, "dielectric constant κ": {"bar": "missed, with an error in a change of 37% (45% among films), against a bar of 15% and 90% for predicting no change", "least_change_taken_as_resolved": "57%"}, "Tauc gap": {"bar": "missed, with an error in a change of 23%, against a bar of 9% and 39% for predicting no change", "least_change_taken_as_resolved": "26%"}, "mean bond length": {"bar": "missed, with an error in a change of 2.7% among films, against a bar of 2% and 22% for predicting no change", "least_change_taken_as_resolved": "4%"}, "mean coordination number": {"bar": "missed, with an error in a change of 13% (15% among films), against a bar of 10% and 69% for predicting no change", "least_change_taken_as_resolved": "17%"}}}, "atoms_in_the_cell": {"Al": 6, "B": 28, "Ca": 7, "O": 58}, "density_g_per_cm3": 2.48, "youngs_modulus_gpa": 69.85, "mean_coordination": 4.024, "mean_bond_length_angstrom": 1.762, "formation_energy_ev_per_atom": -2.83, "bulk_modulus_gpa": 52.581, "shear_modulus_gpa": 27.315, "failures": [], "structure_from_the_learned_potential": {"cubic_cell_side_angstrom": 10.394, "positions_angstrom": {"Al": [[3.178, 4.845, 8.759], [8.965, 3.773, 5.958], [0.1, 6.356, 9.695], [0.798, 7.698, 5.259], [4.063, 3.135, 3.918], [3.879, 9.435, 9.737]], "B": [[4.578, 9.589, 6.837], [9.735, 3.122, 1.998], [6.173, 9.095, 5.216], [8.412, 9.473, 1.637], [4.864, 0.694, 1.442], [9.658, 6.157, 7.007], [8.142, 0.677, 10.191], [8.588, 4.853, 0.371], [0.735, 1.901, 6.536], [1.462, 8.679, 0.351], [5.067, 7.356, 0.778], [9.503, 9.591, 4.621], [9.792, 0.739, 2.81], [7.743, 7.903, 3.641], [4.3, 8.954, 2.608], [5.344, 3.169, 1.637], [1.407, 2.254, 2.825], [2.433, 5.79, 1.123], [4.844, 5.048, 0.099], [7.584, 5.391, 4.44], [2.596, 6.906, 7.091], [7.335, 3.052, 9.462], [10.041, 1.37, 8.8], [2.307, 7.646, 2.723], [6.789, 2.276, 7.088], [0.862, 3.513, 9.194], [5.35, 0.933, 5.567], [3.591, 4.957, 6.027]], "Ca": [[0.496, 9.089, 8.128], [3.523, 1.844, 7.684], [2.37, 0.096, 4.421], [9.856, 6.59, 2.286], [7.275, 2.012, 3.848], [6.505, 5.492, 7.584], [4.991, 6.219, 3.555]], "O": [[7.746, 2.474, 6.17], [3.389, 8.425, 3.506], [10.3, 6.319, 5.816], [9.086, 1.957, 2.309], [8.732, 5.119, 7.074], [0.327, 8.1, 10.253], [5.756, 1.419, 6.929], [4.068, 9.775, 8.047], [4.615, 7.908, 10.049], [4.399, 10.309, 2.517], [7.889, 6.423, 3.531], [0.082, 2.977, 6.081], [6.748, 3.085, 8.216], [9.041, 4.189, 1.504], [6.375, 0.041, 4.982], [0.118, 1.06, 7.555], [0.292, 9.437, 5.31], [3.28, 5.091, 0.279], [6.507, 5.45, 5.248], [2.96, 6.406, 2.25], [8.93, 6.139, 0.224], [3.512, 6.342, 6.205], [5.577, 1.803, 1.871], [3.677, 4.131, 7.088], [0.261, 4.684, 9.11], [4.563, 0.424, 0.176], [2.325, 6.354, 8.295], [9.123, 0.424, 4.105], [7.898, 8.38, 2.257], [4.908, 5.211, 9.086], [0.811, 1.026, 3.0], [1.943, 1.503, 6.146], [9.187, 0.398, 9.322], [7.53, 1.889, 10.14], [8.414, 4.268, 4.354], [5.091, 2.02, 4.732], [9.64, 9.995, 1.948], [2.7, 2.33, 3.201], [9.857, 7.005, 8.065], [3.626, 4.585, 4.733], [2.121, 9.49, 9.824], [1.137, 5.93, 0.818], [5.543, 8.7, 6.41], [5.459, 6.054, 0.935], [0.68, 3.288, 2.279], [1.946, 8.018, 6.608], [5.198, 3.896, 2.784], [1.209, 7.411, 3.598], [5.266, 3.676, 0.414], [8.828, 8.417, 4.473], [4.167, 0.115, 5.862], [7.733, 4.284, 9.861], [5.134, 8.103, 1.954], [6.466, 8.155, 4.295], [0.032, 2.409, 9.543], [7.675, 10.105, 0.644], [2.195, 3.301, 8.967], [2.023, 8.533, 1.584]]}}, "structure_relaxed_by_dft": {"cubic_cell_side_angstrom": 10.386, "positions_angstrom": {"Al": [[3.176, 4.858, 8.747], [8.961, 3.764, 5.955], [0.073, 6.369, 9.704], [0.807, 7.698, 5.252], [4.07, 3.122, 3.907], [3.858, 9.45, 9.733]], "B": [[4.559, 9.578, 6.835], [9.725, 3.114, 1.991], [6.165, 9.08, 5.217], [8.405, 9.45, 1.629], [4.874, 0.698, 1.457], [9.66, 6.153, 7.002], [8.129, 0.674, 10.19], [8.563, 4.855, 0.378], [0.742, 1.899, 6.541], [1.451, 8.695, 0.355], [5.068, 7.359, 0.78], [9.48, 9.573, 4.62], [9.788, 0.725, 2.794], [7.725, 7.88, 3.634], [4.311, 8.948, 2.627], [5.357, 3.169, 1.631], [1.419, 2.241, 2.809], [2.429, 5.783, 1.119], [4.848, 5.048, 0.092], [7.565, 5.36, 4.427], [2.623, 6.927, 7.068], [7.304, 3.054, 9.454], [10.046, 1.382, 8.821], [2.307, 7.646, 2.72], [6.779, 2.273, 7.084], [0.86, 3.537, 9.193], [5.349, 0.928, 5.565], [3.588, 4.956, 6.005]], "Ca": [[0.495, 9.087, 8.125], [3.522, 1.857, 7.666], [2.365, 0.087, 4.424], [9.848, 6.506, 2.324], [7.284, 1.981, 3.854], [6.491, 5.481, 7.556], [4.977, 6.203, 3.543]], "O": [[7.746, 2.465, 6.173], [3.388, 8.415, 3.516], [10.317, 6.312, 5.814], [9.081, 1.944, 2.291], [8.722, 5.12, 7.059], [0.325, 8.103, 10.243], [5.75, 1.406, 6.932], [4.046, 9.778, 8.043], [4.582, 7.918, 10.057], [4.419, 10.302, 2.539], [7.86, 6.397, 3.523], [0.083, 2.977, 6.095], [6.726, 3.097, 8.202], [9.027, 4.185, 1.508], [6.383, 0.034, 4.983], [0.144, 1.07, 7.579], [0.28, 9.429, 5.311], [3.281, 5.086, 0.274], [6.487, 5.406, 5.239], [2.956, 6.394, 2.252], [8.909, 6.144, 0.246], [3.518, 6.347, 6.164], [5.604, 1.804, 1.88], [3.669, 4.142, 7.078], [0.271, 4.715, 9.096], [4.549, 0.432, 0.194], [2.36, 6.38, 8.274], [9.102, 0.41, 4.087], [7.884, 8.363, 2.259], [4.911, 5.216, 9.07], [0.814, 1.017, 3.0], [1.949, 1.498, 6.139], [9.201, 0.406, 9.346], [7.507, 1.881, 10.106], [8.411, 4.244, 4.344], [5.103, 2.025, 4.735], [9.641, 9.973, 1.933], [2.717, 2.315, 3.176], [9.85, 7.008, 8.06], [3.617, 4.567, 4.717], [2.101, 9.521, 9.821], [1.131, 5.932, 0.819], [5.536, 8.694, 6.419], [5.464, 6.053, 0.932], [0.684, 3.281, 2.271], [1.969, 8.041, 6.582], [5.197, 3.902, 2.774], [1.196, 7.417, 3.583], [5.278, 3.67, 0.402], [8.807, 8.392, 4.481], [4.16, 0.11, 5.847], [7.722, 4.285, 9.852], [5.137, 8.095, 1.965], [6.443, 8.134, 4.296], [0.021, 2.442, 9.552], [7.657, 10.093, 0.648], [2.193, 3.31, 8.956], [2.04, 8.534, 1.577]]}}, "run_times": ["melt and quench on the learned potential PET-MAD-S 1.6 (with VASP's single points, to correct its pressure), 6 runs (99 atoms): 6,336 to 8,714 s each on 4 vCPUs (AMD EPYC).", "r²SCAN+rVV10 relaxation in VASP, 6 runs (99 atoms): 260 to 1,343 s each on 16 vCPUs (AMD EPYC, Intel Xeon).", "r²SCAN response to a field in VASP, 4 runs (99 atoms): 798 to 1,464 s each on 16 vCPUs (AMD EPYC, Intel Xeon).", "r²SCAN+rVV10 force constants in VASP, 4 runs (99 atoms): 503 to 1,087 s each on 16 vCPUs (AMD EPYC, Intel Xeon).", "r²SCAN+rVV10 elastic constants in VASP, 6 runs (99 atoms): 670 to 1,272 s each on 16 vCPUs (AMD EPYC, Intel Xeon).", "HSE06 levels in VASP, 4 runs (99 atoms): 97 to 165 s each on 16 vCPUs (AMD EPYC).", "r²SCAN optical spectrum in VASP, 4 runs (99 atoms): 512 to 761 s each on 16 vCPUs (AMD EPYC)."]}